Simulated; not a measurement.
{"formula": "SrCuZn6", "space_group": "P4/mmm", "property": "electric field gradients and quadrupole couplings", "method": {"name": "r²SCAN", "program": "dft", "known_error": "In our tests on 74 crystals, 83 quadrupole couplings of various elements lay typically 10% from the measured ones, and within 25% four times in five, though small ones can be far off."}, "notes": ["The gradients are for atoms at rest. Vzz is the tensor's principal value of largest size. A coupling is the size of eQVzz/h, for the isotope's tabulated quadrupole moment Q (Stone, IAEA, INDC(NDS)-0833, 2021). A site's number counts its element's sites in the structure's order."], "caution": "Some of these results are doubtful; see the notes after them.", "structure": {"cell": {"a": 4.229, "c": 8.112}, "sites": [["Sr", "1a", 0, 0, 0], ["Cu", "1b", 0, 0, 0.5], ["Zn", "2h", 0.5, 0.5, 0.1579], ["Zn", "4i", 0, 0.5, 0.339]], "relaxed_in": "r²SCAN", "starting_structure": "a calculated one from the Alexandria database"}, "values": {"sites": {"Sr": {"Vzz_1e21_V_per_m2": 1.84, "asymmetry": 0.0, "isotope": "87Sr", "quadrupole_coupling_size_MHz": 13.6, "highest_NQR_line_MHz": 2.26}, "Cu": {"Vzz_1e21_V_per_m2": 1.5, "asymmetry": 0.0, "Vzz_axis": "along c", "isotope": "63Cu", "quadrupole_coupling_size_MHz": 7.95, "highest_NQR_line_MHz": 3.98}, "Zn1": {"Vzz_1e21_V_per_m2": -1.49, "asymmetry": 0.0, "isotope": "67Zn", "quadrupole_coupling_size_MHz": 4.4, "highest_NQR_line_MHz": 1.32}, "Zn2": {"Vzz_1e21_V_per_m2": 2.55, "asymmetry": 0.54, "isotope": "67Zn", "quadrupole_coupling_size_MHz": 7.52, "highest_NQR_line_MHz": 2.15}}}, "ground_state": {"method": "r²SCAN", "program": "dft", "energy_above_hull_meV_per_atom": 110, "magnetic_order": "none"}, "notes_on_the_results": {"notes": ["By Löwdin's projections, Cu's d orbitals hold 9.83 electrons, and dxy + dx²−y² − (dxz + dyz)/2 − dz² is −0.02, with z along the axis of Vzz. These counts move charge from anions to cations, so they compare only between sites with like neighbours, and to about 0.03 electron. A positive imbalance makes Vzz more positive, but uneven p orbitals, which aren't counted, often outweigh it.", "At Sr, Zn1 and Zn2, a coarser mesh of k-points may change the gradient by up to a quarter, or by 0.04 × 10²¹ V/m² where it is small."]}, "run_times": {"this_property": ["r²SCAN single point with electric field gradients (8 atoms, 2,744 k-points): 12 s on 16 vCPUs (AMD EPYC).", "r²SCAN single point with electric field gradients (8 atoms, 1,280 k-points): 39 s on 4 vCPUs (Intel Xeon).", "r²SCAN single point (8 atoms, 576 k-points): 24 s on 4 vCPUs (Intel Xeon).", "Together these used 7.4 vCPU-minutes."]}}